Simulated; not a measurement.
{"formula": "KAl3(SO4)2(OH)6", "space_group": "R-3m", "property": "sound speeds, the Debye temperature, and rough estimates of the thermal conductivity", "method": {"name": "Christoffel's equation for sound, starting from the crystal as relaxed in LAK", "program": "VASP 6.6.1", "run_in": "LAK", "by_quantity": ["Debye temperature, longitudinal speed of sound, transverse speed of sound: LAK, from the elastic constants"], "in_general": "The elastic constants, from strained cells in the ground state's own method, give the speeds and the Debye temperature. Cahill's model gives the conductivity of a glass, and Slack's formula a rough one for the crystal, with no scattering calculated and the anharmonicity guessed from Poisson's ratio. In our test on 51 measured crystals, with r²SCAN's elastic constants, Slack's was typically off by a factor of 2.6, either way. The ground state's own program gives the stresses. Our own scripts fit the elastic constants to them, and apply the published formulas."}, "structure": {"cell": {"a": 6.997, "c": 17.224}, "sites": [["K", "3a", 0, 0, 0], ["Al", "9d", 0.5, 0, 0.5], ["H", "18h", 0.1372, 0.8628, 0.5536], ["S", "6c", 0, 0, 0.304], ["O", "6c", 0, 0, 0.3886], ["O", "18h", 0.1152, 0.8848, 0.7256], ["O", "18h", 0.126, 0.874, 0.14]], "relaxed_in": "LAK", "starting_structure": "a measured one from the Crystallography Open Database"}, "values": {"longitudinal_sound_speed_of_a_polycrystal_in_km/s": 7.19, "shear_sound_speed_of_a_polycrystal_in_km/s": 4.44, "Debye_mean_of_the_sound_speeds_in_km/s": 4.81, "highest_sound_speed_in_any_direction_in_km/s": 8.44, "lowest_sound_speed_in_any_direction_in_km/s": 3.92, "acoustic_impedance_of_a_polycrystal_in_MRayl": 20.3, "Debye_temperature_from_the_elastic_constants_in_K": 679, "least_lattice_thermal_conductivity_at_300_K_by_Cahill's_model_in_W/(m_K)": 1.53, "lattice_thermal_conductivity_at_300_K_by_Slack's_formula_in_W/(m_K)": 8.4}, "notes_on_the_results": {"notes": ["Sound, from the elastic constants by VASP's LAK: in a polycrystal 7.19 km/s lengthwise and 4.44 in shear, from a bulk modulus of 71.9 GPa, a shear modulus of 55.6 GPa and a density of 2.83 g/cm³. Its acoustic impedance is 20.3 MRayl.", "The three waves' speeds in km/s are 8.42, 5.12 and 4.12 along a; 5.34, 4.17 and 4.17 along c. Over all directions they range from 3.92 to 8.44.", "Debye temperature: 679 K, from a mean speed of 4.81 km/s, which is over the single crystal's directions and weights the slowest waves most.", "Cahill's model gives 1.53 W/(m K) at 300 K for the conductivity that its lattice would have as a glass, which is roughly the least that it could have.", "Slack's formula gives 8.4 W/(m K) at 300 K, for 26 atoms in the primitive cell and a Grüneisen parameter of 1.26, which is only guessed from Poisson's ratio, 0.19. No scattering of phonons was calculated."]}, "run_times": {"this_calculation": ["The learned potential PET-OMat, finite-difference Hessian to precondition DFT's relaxation, 5 runs (26 atoms): 10 to 13 s each on 4 vCPUs (AMD EPYC), summing to 59 s.", "VASP, LAK relaxation in a fixed cell for the elastic constants, 5 runs (26 atoms, 108 k-points): from 3.0 min (2 steps) to 14 min (6 steps) on 16 vCPUs (Intel Xeon), summing to 43 min.", "Together these used 12 vCPU-hours."]}}